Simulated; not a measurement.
{"formula": "Nb2Se9", "space_group": "P-1", "property": "point defect", "of": {"defect": "Br on Se's site", "site": ["Se", "2i", 0.2303, 0.4265, 0.0884]}, "method": {"name": "r²SCAN+rVV10 supercell at one k-point, searched from several starting structures in PBEsol, corrected for its size, and set against HSE06's band edges", "program": "VASP 6.6.1, with our DFT code for the band edges and the permittivity, and pydefect 0.10.1 for the correction", "known_error": "Twenty donors' levels were 0.15 eV from measured ones on average, but the seven deeper than 0.1 eV were 0.4 off and the worst 1.4; formation energies were 0.5 eV off for Schottky and Frenkel pairs, nearly all in halides, and a like calculation of neutral oxygen vacancies was 0.8 eV off."}, "notes": ["Only the nearest neighbours are listed, so longer bonds may be left out."], "caution": "Some of these results are doubtful; see the notes after them.", "structure": {"cell": {"a": 8.213, "b": 8.351, "c": 8.464, "alpha": 98.83, "beta": 94.66, "gamma": 91.96}, "sites": [["Nb", "2i", 0.0838, 0.1375, 0.1023], ["Nb", "2i", 0.4109, 0.4022, 0.3626], ["Se", "2i", 0.0515, 0.5936, 0.7793], ["Se", "2i", 0.0759, 0.8405, 0.1747], ["Se", "2i", 0.1089, 0.2878, 0.4146], ["Se", "2i", 0.1666, 0.0258, 0.8104], ["Se", "2i", 0.2303, 0.4265, 0.0884], ["Se", "2i", 0.311, 0.6824, 0.5046], ["Se", "2i", 0.4046, 0.0954, 0.1913], ["Se", "2i", 0.4646, 0.3039, 0.6445], ["Se", "2i", 0.4734, 0.6889, 0.917]], "relaxed_in": "r²SCAN+rVV10", "starting_structure": "a calculated one from the Materials Project"}, "values": {"host_band_gap_eV": 1.48, "stable_charges": [0, -1], "further_charges_may_be_stable": true, "transition_levels": [{"charges": "0/-1", "above_valence_band_eV": null, "below_conduction_band_eV": null}], "formation_energy_with_fermi_level_at_valence_band_top_eV": {"0": null, "-1": 1.28}, "formation_energy_with_fermi_level_in_mid_gap_eV": 0.54, "growth_for_these_energies": {"favours_the_defect": "most", "chemical_potentials_from_elements_at_0_K_eV": {"Br": -1.08, "Se": -0.02}, "in_equilibrium_with": ["Br₂ gas at 1000 K and 1 bar", "solid NbSe₃ from the Materials Project"]}}, "ground_state": {"method": "r²SCAN+rVV10", "program": "our DFT code", "energy_above_hull_meV_per_atom": 0, "magnetic_order": "none"}, "notes_on_the_results": {"notes": ["Charges from +1 to −1 were calculated, in a supercell of 66 atoms whose images lie 11.9 Å apart. There, at one mean-value k-point, away from Γ, VASP relaxed ten defect structures with PBEsol, and then, with r²SCAN+rVV10, the best at each charge that the defect held. A relaxation stops, often at its first step in the second functional, once it is predicted to gain under 4 meV more in the first or 8 meV in the second, and that gain is counted. One that runs out of steps may have up to 50 meV left. The size correction (after Kumagai and Oba) uses a static permittivity of 7 to 22 by axis. Of three sites it is on the one that is lowest at a charge of +1, by 0.34 and 0.53 eV in PBEsol. Its other charges were started only there, and on another site its levels may differ. Of the nine sites that Se has, only three were calculated.", "Aligned by the mean electrostatic potential, HSE06's valence-band top lies 0.30 eV below r²SCAN+rVV10's, and its conduction-band bottom 0.30 eV above r²SCAN+rVV10's, whose gap is 0.89 eV with the supercell's settings. Unless it is said below, a deep level stays put while those edges move, so its depth changes by that edge's shift.", "The level (0/−1) isn't settled: at a charge of 0, no state was found that holds its hole, but with a calculated band mass of 2 free-electron masses that would be bound too tightly for a hydrogen-like model. It isn't known whether the defect can turn positive.", "At a charge of −1, it has 2 Nb at 2.78 Å and 4 Se at 3.24 to 3.37 Å, where Se had 4 Se at 2.65 to 3.47 Å and 2 Nb at 2.69 Å, and one Se atom has moved 0.9 Å away from the defect's site.", "These further numbers aren't settled. With a calculated band mass of 2 free-electron masses, a hydrogen-like model would bind the hole at a charge of 0 by roughly 0.21 eV, though it doesn't hold for so tight an orbit.", "By a count of its electrons it could be a donor, but no run at a positive charge gave a state that is counted. r²SCAN's valence band lies above HSE06's, and may cover a donor level. So any level near that band may be wrong, and a positive charge may be stable.", "These numbers aren't settled, and are only for information. With the Fermi level at the valence-band top, the formation energy came out at 1.07 eV or less at a charge of 0. A bound isn't a run's energy, but that of the next charge with a weakly bound carrier added.", "Br₂ is taken as no richer than at 1000 K and 1 bar, and all else is at 0 K. With the Fermi level less than 0.20 eV below the conduction-band bottom its energy is below zero, so it would form until it had pushed the Fermi level back.", "The remaining notes are on the crystal's structure and ground state.", "At its size, the gap in r²SCAN+rVV10 is typically 20 to 40% too narrow, by our tests, and can be under half the real one."]}, "run_times": {"this_property": ["Our DFT code, r²SCAN single point, 2 runs (22 atoms): 9 s (3×3×3 k-mesh) and 18 s (80 k-points) on 16 vCPUs (AMD EPYC).", "Our DFT code, r²SCAN single point with band energies, 4 runs (22 atoms): from 10 s (36 k-points, bands at 4 k-points) to 52 s (48 k-points, bands at 151 k-points) on 16 vCPUs (AMD EPYC), summing to 1.9 min.", "Our DFT code, HSE06 single point with band energies (22 atoms, 24 k-points, bands at 3 k-points): 6.0 min on 32 vCPUs (AMD EPYC).", "Our DFT code, r²SCAN DFPT Γ-point phonons, permittivity and Born charges with their ground state (22 atoms, 48 k-points, further k-points of its own for the field's response): 6.9 min on 16 vCPUs (AMD EPYC).", "pydefect, finite-size charge corrections, 9 runs: 2 to 3 s each on 4 vCPUs (AMD EPYC), summing to 20 s.", "Its runs, timed or not, include those on the perfect crystal, and any on an element, but not those behind its hull of competing phases."]}}